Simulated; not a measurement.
{"formula": "Na3V(CO3)(PO4)", "space_group": "P2_1/m", "property": "orbital make-up of the electronic states", "method": {"name": "r²SCAN+U (U = 1 eV on V), with Löwdin's projections of the states", "program": "our DFT code", "known_error": "In our tests on eleven compounds of Cr to Ni, VASP's U, which acts on other orbitals than our DFT code's, gave the d states 1 to 9 points more of the valence edge, in one made the lowest empty state another band's, and moved the d states' centre up by up to 0.4 eV and the anion's p down by up to 0.6 in the five where those were compared, while another choice of orbitals often changes a share by 10 to 60% of itself."}, "notes": ["Our DFT code projects the states on free atoms' orbitals, made orthogonal by Löwdin's method, and our own script averages over energy, so counts and shares are approximate.", "A shell's centre is the mean energy of the middle 80% of its filled states, over all its element's atoms, and its marks are the means around their 10% and 90% points. Its count includes its share of the bonds, so a formally empty shell has one too.", "What a shell has below the lowest energy that is counted, as in the 2s bands of N, O and F, is left out, so its count can be short.", "Energies are from the valence-band top, and states are counted down to −12 eV. A shell may have gaps between its marks, so its centre is a mean and needn't be a level. Weight in a distant band can pull a mark far out, and the centre too.", "The U lowers the filled states of the shell that it acts on and raises the empty ones, so these figures depend on its size.", "The shares of the highest filled and the lowest empty state are means over any states that are degenerate with them. Those within 0.3 eV can differ, since a flatter band nearby can outweigh that state.", "The remaining notes are on the crystal's structure and ground state.", "In our tests on oxides, the gap in r²SCAN with a U missed measured ones by 0.5 eV on average, and was about as often too wide as too narrow.", "r²SCAN+U can choose the wrong magnetic order, or give one to a crystal that really has none."], "caution": "Some of these results are doubtful; see the notes after them.", "structure": {"cell": {"a": 5.146, "b": 6.713, "c": 8.885, "beta": 91.04}, "sites": [["Na", "2e", 0.2288, 0.25, 0.0827], ["Na", "4f", 0.2529, 0.5069, 0.7297], ["V", "2e", 0.7778, 0.25, 0.655], ["C", "2e", 0.7187, 0.25, 0.9415], ["P", "2e", 0.2896, 0.25, 0.4116], ["O", "2e", 0.1548, 0.25, 0.5642], ["O", "2e", 0.5158, 0.25, 0.853], ["O", "2e", 0.5872, 0.25, 0.4393], ["O", "2e", 0.6976, 0.25, 0.0844], ["O", "2e", 0.9442, 0.25, 0.8795], ["O", "4f", 0.2126, 0.0666, 0.3154]], "relaxed_in": "r²SCAN+U (U = 1 eV on V)", "starting_structure": "a calculated one from the Materials Project"}, "values": {"filled_shells": {"V 3d": {"electrons_per_atom": 3.5, "centre_eV": -0.77, "lower_mark_eV": -5.9, "upper_mark_eV": 0.0}, "C 2p": {"electrons_per_atom": 1.4, "centre_eV": -8.82, "lower_mark_eV": -9.2, "upper_mark_eV": -8.2}, "P 3p": {"electrons_per_atom": 1.1, "centre_eV": -7.67, "lower_mark_eV": -8.2, "upper_mark_eV": -5.9}, "O 2p": {"electrons_per_atom": 5.0, "centre_eV": -5.61, "lower_mark_eV": -9.3, "upper_mark_eV": -3.5}}, "shares_within_0.3_eV_of_the_valence_band_top_percent": {"V 3d": 90, "O 2p": 7, "the rest": 2}, "shares_within_0.3_eV_of_the_conduction_band_bottom_percent": {"O 2p": 2, "V 3d": 1, "C 2p": 1, "the rest": 96}, "shares_of_the_highest_filled_state_percent": {"V 3d": 88, "O 2p": 10, "the rest": 1}, "shares_of_the_lowest_empty_state_percent": {"V 3d": 1, "O 2p": 1, "the rest": 98}}, "ground_state": {"method": "r²SCAN+U", "program": "our DFT code", "energy_above_hull_meV_per_atom": 32, "magnetic_order": "antiferromagnetic"}, "notes_on_the_results": {"notes": ["The rest of the states lies in shells that aren't named, such as most elements' outer s, or in no orbital, as between the atoms. At the conduction-band bottom it is so large that the named shells are a poor description. Most metals' empty p shells aren't projected on, so their neighbours' counts and shares take in part of that weight.", "The remaining notes are on the crystal's structure and ground state.", "Learned potentials relaxed some other structures of this formula and put them higher, and DFT didn't calculate them, so one may still be lower."]}, "run_times": {"this_property": ["Our DFT code, r²SCAN+U single point with density of states (52 atoms, 3×3×3 k-mesh, 7×7×7 k-mesh for the density of states, spin-polarised): 5.1 min on 16 vCPUs (Intel Xeon)."]}}